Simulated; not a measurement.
{"formula": "Co5Al3", "space_group": "Cmmm", "property": "optical response and colour of a metal", "method": {"name": "r²SCAN", "program": "dft", "known_error": "In our tests on 21 metals, its reflectance near 633 nm missed the measured one by 4 percentage points in the median, but by 19 to 28 in copper, TiN and AuAl₂, and in an earlier test by 38 in VN."}, "notes": ["The spectrum is that of independent particles, without local fields or spin–orbit coupling. The free electrons' damping isn't calculated, but taken as 0.1 eV. The transitions between bands are smeared by 0.1 eV, and their lifetimes, which would smooth peaks and dips, are left out.", "A reflectance is a flat surface's at normal incidence, and the colour is that of its mirror reflection in daylight. They and ε are means over polarisations. The film is free-standing and has that mean ε, and the sunlight is AM1.5G. The sphere is far smaller than the wavelength, and a value for a range is a mean over photon energy.", "These are the figures of the magnetic order that is given, and can change much with that order. The plasma energy and colour can be far off if the moments are false.", "The lowest plasmon is taken as the first energy at which ε₁ rises through zero with an ε₂ under 2, or under 5 if that zero is sharp. The strongest peak of energy loss can lie far higher. Over 8 eV ε₁ often grazes zero, so the plasmon can be many eV wide, and another zero could have counted. Its energy hasn't been tested against measurement.", "The remaining notes are on the crystal's structure and ground state.", "r²SCAN puts the magnetic metals Cr, Fe and Co too low in energy beside many of their compounds, so one that has been made can seem unstable, most of all where that element is among its competing phases.", "r²SCAN can give a metal moments that are too large, or that the real one lacks, and can choose the wrong order."], "structure": {"cell": {"a": 5.672, "b": 8.022, "c": 4.015}, "sites": [["Co", "2a", 0, 0, 0], ["Co", "4e", 0.25, 0.25, 0], ["Co", "4h", 0.2416, 0, 0.5], ["Al", "2b", 0.5, 0, 0], ["Al", "4j", 0, 0.2516, 0.5]], "relaxed_in": "r²SCAN", "starting_structure": "a calculated one from the Alexandria database"}, "values": {"unscreened_plasma_energy_of_free_electrons_eV": 4.81, "least_unscreened_plasma_energy_over_polarisations_eV": 4.51, "polarisation_of_plasmon_and_onset": "along c", "lowest_plasmon_eV": 18.95, "interband_onset_eV": null, "reflectance_percent": {"450 nm": 46, "550 nm": 48, "633 nm": 59, "650 nm": 62}, "permittivity_at_633_nm": {"ε1": -6.6, "ε2": 14}, "interband_ε2": {"0.5 eV": 39, "0.75 eV": 16, "1 eV": 20, "1.25 eV": 33, "1.5 eV": 30, "2 eV": 13, "3 eV": 11, "5 eV": 7.2}, "plasmonic_quality_−ε1/ε2_at_633_nm": 0.47, "colour_CIELAB": {"L*": 76, "a*": 5, "b*": 4, "C*": 7}, "sunlight_absorbed_by_an_opaque_piece_percent": 42, "daylight_through_a_10_nm_film_percent": 33, "width_of_hyperbolic_range_eV": 0.0, "absorption_of_a_small_sphere_in_water_um2_per_um3": {"400 to 700 nm": 20, "700 to 1350 nm": 5.0}, "mean_interband_ε2_from_800_to_2500_nm": 26}, "ground_state": {"method": "r²SCAN", "program": "dft", "energy_above_hull_meV_per_atom": 26, "magnetic_order": "ferromagnetic"}, "notes_on_the_results": {"notes": ["The free electrons' plasma energy is 4.81 eV (4.8 along a, 4.5 along b and 5.1 along c). The plasmon is given for light polarised along c, where the crystal conducts best. That polarisation's ε₁ first rises through zero at 1.00 eV, but with an ε₂ of 22 that is too damped to count as a plasmon. The lowest zero that is sharp, or has little loss, is the plasmon at 18.95 eV.", "Up to 8 eV, the mean ε₂ of the transitions between bands has local peaks of 35 at 1.3 eV and 8.8 at 6.1 eV. For light polarised along c, the ε₂ of the transitions between bands is already over 1 at 0.3 eV, the lowest energy that is looked at, so no onset is given. A clear window, in which it stays under 1 just above the plasmon, is looked for only where the plasmon lies under 5 eV.", "At 633 nm, depending on the polarisation, it reflects 59% along a, 62% along b and 58% along c, a contrast of 4 points.", "The absorption of a small sphere of it in water has no strong, clear peak between 0.5 and 5 eV, but rises to 51 μm² per μm³ by 5 eV. The sphere's plasmon needs ε₁ near −3.5 and a small ε₂.", "From 2.31 eV to 2.88 eV, ε₁ is negative for one polarisation and positive for another, and that is the widest of several such stretches. But to count as hyperbolic it has to be larger in size than ε₂ in both, and no such range is 0.05 eV wide. Within that stretch it comes nearest at 2.80 eV, where ε is −1.1 + 12i along a, 0.43 + 13i along b and −0.17 + 12i along c."]}, "run_times": {"this_property": ["r²SCAN single point with independent-particle optics (8 atoms, 864 k-points, 56 empty bands, spin-polarised): 16 min on 16 vCPUs (AMD EPYC)."]}}